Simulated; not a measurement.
{"formula": "C12H5N5O2S6", "space_group": "P-1", "property": "effective masses", "method": {"name": "r²SCAN+rVV10 without spin–orbit coupling or phonons, as the bare bands' conductivity masses, averaged over each edge's carriers at 300 K", "program": "The DFT code and BoltzTraP2 26.3.1"}, "notes": ["A carrier's mass is the harmonic mean over directions.", "The distance to the next band is the least at one k-point, among the states within 0.1 eV of the edge.", "Coordinates of k are in the reciprocal axes of the conventional cell."], "caution": "Some of these results are doubtful; see the notes after them.", "values": {"electron_mass_mₑ": 6.2, "electron_masses_by_direction_mₑ": {"at 12° from the normal to the ac plane": 3.3, "at 16° from c": 6.4, "at 12° from the normal to the bc plane": 44}, "electron_density_of_states_mass_mₑ": 7.7, "effective_density_of_conduction_states_at_300_K_per_cm3": 5.4e+20, "conduction_bottom_at": "near k = (0.26, 0.5, 0.67)", "distance_to_the_next_conduction_band_eV": 0.0, "hole_mass_mₑ": 5.3, "hole_masses_by_direction_mₑ": {"at 9° from the normal to the ab plane": 2.6, "at 18° from the normal to the ac plane": 7.3, "at 19° from a": 25}, "hole_density_of_states_mass_mₑ": 7.1, "effective_density_of_valence_states_at_300_K_per_cm3": 4.8e+20, "valence_top_at": "near k = (−0.19, 0.18, 0.24)", "distance_to_the_next_valence_band_eV": 0.0}, "structure": {"cell": {"a": 7.006, "b": 8.814, "c": 13.396, "alpha": 75.82, "beta": 77.5, "gamma": 77.47}, "sites": [["C", "2i", 0.0908, 0.19, 0.2942], ["C", "2i", 0.1379, 0.0844, 0.3795], ["C", "2i", 0.1736, 0.9191, 0.2403], ["C", "2i", 0.205, 0.8002, 0.1861], ["C", "2i", 0.2414, 0.6414, 0.0436], ["C", "2i", 0.2909, 0.5323, 0.1272], ["C", "2i", 0.2733, 0.3418, 0.6853], ["C", "2i", 0.2925, 0.2315, 0.6186], ["C", "2i", 0.3007, 0.2824, 0.7922], ["C", "2i", 0.3363, 0.0646, 0.66], ["C", "2i", 0.3546, 0.1224, 0.8303], ["C", "2i", 0.3697, 1.0134, 0.766], ["H", "2i", 0.0436, 0.3167, 0.289], ["H", "2i", 0.1456, 0.113, 0.4524], ["H", "2i", 0.2395, 0.6153, 0.9689], ["H", "2i", 0.3382, 0.4064, 0.1285], ["H", "2i", 0.3779, 0.0807, 0.9103], ["O", "2i", 0.1871, 0.5268, 0.8367], ["O", "2i", 0.3174, 0.3319, 0.9501], ["N", "2i", 0.2401, 0.493, 0.6343], ["N", "2i", 0.2739, 0.3007, 0.5203], ["N", "2i", 0.2681, 0.3869, 0.8636], ["N", "2i", 0.3556, 0.9467, 0.6107], ["N", "2i", 0.4146, 0.8543, 0.7949], ["S", "2i", 0.098, 0.1185, 0.1837], ["S", "2i", 0.1689, 0.8361, 0.0569], ["S", "2i", 0.1921, 0.8853, 0.3722], ["S", "2i", 0.2381, 0.4903, 0.5143], ["S", "2i", 0.279, 0.6, 0.24], ["S", "2i", 0.4117, 0.7843, 0.6948]], "relaxed_in": "r²SCAN+rVV10", "starting_structure": "a measured one from the Crystallography Open Database"}, "ground_state": {"method": "r²SCAN+rVV10", "program": "dft", "energy_above_hull_meV_per_atom": 413, "magnetic_order": "none"}, "notes_on_the_results": {"notes": ["The gap of these bands, 0.44 eV, is well under HSE06's with spin–orbit coupling, 0.82, so their edges may be other states than the real ones, or have other shapes.", "The remaining notes are on the crystal's structure and ground state.", "The crystal's relaxation moved far from the starting structure.", "Its volume ends 8% smaller and its cell's a ends 7% shorter than in the measured structure from which it began. The calculation leaves out thermal and zero-point expansion.", "In r²SCAN+rVV10, a gap as narrow as this crystal's is often half the real one, or less."], "on_the_method": {"known_error": "We have no test on crystals of molecules or on bands as narrow as its electrons' and holes', whose masses depend strongly on the functional, and whose real carriers often hop as small polarons."}}, "run_times": {"this_property": ["r²SCAN+rVV10 single point with band energies, 6 runs (60 atoms, 32 k-points): from 20 s (bands at 2 k-points) to 2.3 min (bands at 296 k-points) on 16 vCPUs, summing to 7.0 min.", "BoltzTraP2, band interpolation and Boltzmann transport (60 atoms, 4 bands, 571 irreducible k-points): 4 s on 4 vCPUs (AMD EPYC).", "Together these used 1.9 vCPU-hours."]}}